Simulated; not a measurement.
{"property": "core-level binding energies and their shifts (XPS)", "surface": "hydroxylated monoclinic HfO₂(-111), with 2.3 terminal OH and 2.3 bridging OH per nm²", "species": "What this step leaves on the surface.", "step": "Co-reactant's ligand exchange, on hydroxylated monoclinic HfO₂(-111), with 2.3 terminal OH and 2.3 bridging OH per nm²: first Sn(NMe₂)₄ binds at O–H and loses NMe₂ as HNMe₂; and in this step H₂O replaces the grafted group's NMe₂ with OH, releasing HNMe₂", "equation": "O–Sn(NMe₂)₃* + H₂O → O–Sn(NMe₂)₂(OH)* + HNMe₂", "notation": "A star marks what is bound to the surface. The atoms before a grafted atom count the surface's hydrogens that its ligands have taken, and it may be bonded to more. NMe₂ is dimethylamido.", "molecules": ["Sn(NMe₂)₄, tetrakis(dimethylamido)tin (TDMASn)", "H₂O, water", "HNMe₂, dimethylamine"], "structure_from": "r²SCAN+rVV10 in our DFT code relaxed it, after a search with a learned potential. In that functional the step's energy is -0.43 eV, where a negative one is downhill. That doesn't show that the step occurs, and the product may have lower forms.", "series": ["Core levels after a step on several surfaces: first Sn(NMe₂)₄ binds at X–H and loses NMe₂ as HNMe₂; and in this step H₂O replaces the grafted group's NMe₂ with OH, releasing HNMe₂, changing the surface", "Core levels after a step on hydroxylated monoclinic HfO₂(-111), with 2.3 terminal OH and 2.3 bridging OH per nm²: first M(NMe₂)₄ binds at O–H and loses NMe₂ as HNMe₂; and in this step H₂O replaces the grafted group's NMe₂ with OH, releasing HNMe₂, changing the central atom M"], "slab": "The slab was cut from the bulk crystal, with 3 trilayers, of which the lowest is held. Water was split on it, at places that were sought with the learned potential PET-MAD and ranked in r²SCAN+rVV10. Its back has the same ending, which is held too. Here its cell has 79 O, 36 Hf, 24 H, Sn, 4 C and 2 N in all, on 1.31 nm², which makes 0.76 of the added species per nm². A terminal OH can lean over to bridge two Hf at almost no change of energy, so an adsorbate can move it. On the like face of ZrO₂ every OH is bridging.", "definition": "A binding energy is the energy that takes one electron out of that atom's core shell, with the other electrons relaxed and the nuclei held, as in the main line of an X-ray photoelectron spectrum (XPS). It counts from the clean face's vacuum level, with the substrate's own lines held where they are on the clean face, as spectra are aligned in practice. A measured spectrum counts from the sample's Fermi level, and so lies several eV lower, so it's the distances between the lines here, the substrate's included, that compare with one. A shift is this line less the other, so that a positive one is a higher binding energy. Its initial-state part is the change in the depth of the shell's Kohn–Sham level without a hole, and its final-state part is the rest, which is negative where the hole is better screened. Satellites, multiplets and vibrations are left out.", "method": "Plane-wave PAW DFT in VASP 6.6.1, in r²SCAN, HSE06 and PBEsol, all on that one structure, with a cutoff of 450 eV, real-space projectors, Gaussian smearing of 0.05 eV, the Γ point, and the Coulomb kernel cut off across the vacuum. The PAW files are O, Hf_sv_GW, H, Sn_d, C and N_GW. Each energy is the difference of two self-consistent total energies, with and without the hole (ΔSCF). The hole is spherical and has no spin, and the rest of the core is frozen. The runs have no spin. The electron leaves the slab. Our own classical correction turns the thin slab, with a hole in every cell, into a thick solid with one hole. It treats the hole as a charge in a layered dielectric (after Komsa and Pasquarello, Phys. Rev. Lett. 110, 095505, 2013), whose permittivity is the slab's own answer to a field in r²SCAN. With a hole the bands' fillings are held, with few or no empty bands, so VASP's warnings of too few bands and of their order are expected. The energy is minimised until a step gains under 3 meV, or for at most 16 steps (twice, if those still gain over 30), in PBEsol from the ground state's orbitals, and then in each other functional from the last one's. That aims at the state which grows out of the ground state, though where the hole pulls an empty level down, electrons can drift into it. Charges are Bader's, from critic2, and count the hole's own. They're only a rough guide to a shift, since a hole makes its atom's basin swell, and the border between two atoms of one element moves easily. So a species' gain of Bader electrons overstates what the hole draws from the slab, most of all where its atom is bonded to the surface. A bond here is a distance within about 0.4 Å of the sum of two covalent radii.", "scale": "The calculation gives only differences, so each functional is made to match one measured line of each element, which no shift depends on: Sn 3d5/2 at 484.9 eV from the Fermi level in white tin (as given by the X-Ray Data Booklet), with HSE06 made to match r²SCAN on SnMe4 gas instead; O 1s at 539.9 eV in H2O gas (as given by Ozaki et al., 2016); N 1s at 405.52 eV in NH3 gas (as given by Jana and Herbert, 2023); C 1s at 290.84 eV in CH4 gas (as given by Wang and Chong, 2025); Hf 4f7/2 at 14.2 eV from the Fermi level in hafnium (as given by the X-Ray Data Booklet), with HSE06 made to match r²SCAN on HfCl4 gas instead. ", "known_errors": "Our lab check was on OH, water and small molecules on oxides, half of them on TiO₂. r²SCAN missed 14 measured shifts between two lines of one element in one sample by 0.30 eV on average, or 11% of their mean size (HSE06 by 0.31 eV and PBEsol by 0.29 eV), and by 1.1 at most, and had the right sign in 14 of the 14 of 0.2 eV or more. It missed 4 distances between lines of unlike elements by 0.34 eV on average, or 0.16% (HSE06 by 0.26 eV and PBEsol by 0.53 eV), and by 0.5 at most. That met our own marks. It had no case like this one, with such a species on this sort of substrate, so these values' errors may be larger. A transition metal's own line in a compound is less sure: r²SCAN missed 6 measured shifts of Ti, Cr, Fe and Co between gases by 0.45 eV on average, or 18% (HSE06 by 0.30 eV). The scale of Sn and Hf is set in a metallic crystal, and carries over to other materials less well. On such scales r²SCAN's binding energies of gases were off from measurements by -0.1 to +0.1 eV for Sn, -1.2 to -0.3 eV for Ti, -1.1 to -0.3 eV for Cr, +0.3 to +0.4 eV for Fe and +0.2 to +0.9 eV for Co (at most 0.3%), and no other element was tested. A distance between such a line and another element's has that error too, and shifts between like compounds should be surer. On the molecules by which we chose the PAW files, r²SCAN's shifts differed on average from those of all-electron PySCF, whose whole core relaxes, by 0.03 eV for Sn (1%; 5 molecules; 0.17 eV in the final-state part alone), 0.03 eV for O (2%; 8 molecules; 0.05 eV in the final-state part alone), 0.04 eV for N (1%; 8 molecules; 0.02 eV in the final-state part alone), 0.05 eV for C (1%; 10 molecules; 0.03 eV in the final-state part alone) and 0.04 eV for Hf (2%; 3 molecules; 0.25 eV in the final-state part alone). In tests on a few insulators and semiconductors, a line moved by 0.03 eV on average and 0.16 at most with the holes twice as far apart, at the same coverage (21 holes, in PBEsol); by 0.03 eV on average and 0.10 at most with a thicker slab (9 holes, in PBEsol); by 0.01 eV on average and 0.08 at most with a finer k-mesh (15 holes, in PBEsol); by 0.03 eV on average and 0.13 at most with a cutoff of 600 eV and exact projectors (9 holes, in r²SCAN). Between our thin slabs of one compound, the distance of the substrate's own lines from each other varies by up to about 0.4 eV (0.7 in SrTiO₃). No shift of a surface species from a free molecule was checked against measurements, and such a one also has the error of the face's vacuum level. The lines are for this coverage, and include the field of the species in the other cells. In three PBEsol tests outside metals, a quarter of the coverage moved a line by 0.14 to 0.37 eV, or 14 to 27% of the species' change to the vacuum level. A line also depends on its structure: bonds 0.02 Å shorter moved one molecule's Hf 4f by 0.22 eV.", "substrate": {"about": "Its own lines are of a hole on one atom near the clean slab's middle, which is only 5 Å under its outermost atoms, moved by their initial-state shifts to the mean of that element's atoms there.", "binding_energy_eV": {"Hf 4f7/2": {"r²SCAN": 21.33, "HSE06": 21.31, "PBEsol": 20.97}, "O 1s": {"r²SCAN": 535.2, "HSE06": 535.2, "PBEsol": 535.35}}, "standard_deviation_of_those_atoms'_levels_in_r²SCAN_eV": {"Hf": 0.05, "O": 0.21}, "electronic_permittivity_in_the_slab's_middle_in_r²SCAN": 4.5, "change_of_the_vacuum_level_from_the_clean_face's_in_r²SCAN_eV": -0.59}, "lines": [{"line": "Sn 3d5/2", "atom": "Sn1", "which_is": "Sn in C4H13N2OSn, bonded to 2 N and O, and to 2 O of the surface", "atoms_like_it_with_itself": 1, "bond_lengths_ang": {"N": [2.04, 2.12], "O": [2.07], "surface O": [1.96, 2.17]}, "height_over_the_clean_face's_outermost_heavy_atom_ang": 0.8, "binding_energy_eV": {"r²SCAN": 491.64, "HSE06": 491.79, "PBEsol": 491.42}, "shifts": [{"from": "free Sn(NMe2)4's Sn bonded to 4 N", "eV": {"r²SCAN": 0.17, "HSE06": 0.21, "PBEsol": 0.09}, "initial-state_part_in_r²SCAN_eV": 1.04, "final-state_part_in_r²SCAN_eV": -0.87}], "in_r²SCAN": {"bader_charge_without_and_with_the_hole_e": [2.28, 2.52], "species'_gain_of_bader_electrons_with_the_hole": 0.32, "correction_for_the_hole's_images_already_included_eV": 2.73}}, {"line": "O 1s", "atom": "O2", "which_is": "O in C4H13N2OSn, bonded to H and Sn, and to Hf of the surface", "atoms_like_it_with_itself": 1, "bond_lengths_ang": {"H": [0.96], "Sn": [2.07], "surface Hf": [2.18]}, "height_over_the_clean_face's_outermost_heavy_atom_ang": 0.5, "binding_energy_eV": {"r²SCAN": 537.42, "HSE06": 537.42, "PBEsol": 537.37}, "shifts": [{"from": "the substrate's own line", "eV": {"r²SCAN": 2.22, "HSE06": 2.23, "PBEsol": 2.03}, "initial-state_part_in_r²SCAN_eV": 1.2, "final-state_part_in_r²SCAN_eV": 1.02}, {"from": "free H2O's O bonded to 2 H", "eV": {"r²SCAN": -2.48, "HSE06": -2.48, "PBEsol": -2.53}, "initial-state_part_in_r²SCAN_eV": 0.84, "final-state_part_in_r²SCAN_eV": -3.32}], "in_r²SCAN": {"bader_charge_without_and_with_the_hole_e": [-1.31, -0.85], "species'_gain_of_bader_electrons_with_the_hole": 0.23, "correction_for_the_hole's_images_already_included_eV": 2.66}}, {"line": "N 1s", "atom": "N3", "which_is": "N in C4H13N2OSn, bonded to 2 C and Sn, and to Hf of the surface", "atoms_like_it_with_itself": 1, "bond_lengths_ang": {"C": [1.47, 1.49], "Sn": [2.12], "surface Hf": [2.49]}, "height_over_the_clean_face's_outermost_heavy_atom_ang": 0.7, "binding_energy_eV": {"r²SCAN": 403.48, "HSE06": 403.6, "PBEsol": 403.61}, "shifts": [{"from": "free Sn(NMe2)4's N bonded to 2 C and Sn", "eV": {"r²SCAN": 0.11, "HSE06": 0.16, "PBEsol": 0.06}, "initial-state_part_in_r²SCAN_eV": 1.35, "final-state_part_in_r²SCAN_eV": -1.24}], "in_r²SCAN": {"bader_charge_without_and_with_the_hole_e": [-1.25, -1.19], "species'_gain_of_bader_electrons_with_the_hole": 0.23, "correction_for_the_hole's_images_already_included_eV": 2.75}}, {"line": "C 1s", "atom": "C4", "which_is": "C in C4H13N2OSn, bonded to 3 H and N", "atoms_like_it_with_itself": 4, "bond_lengths_ang": {"H": [1.09, 1.1, 1.1], "N": [1.45]}, "height_over_the_clean_face's_outermost_heavy_atom_ang": 3.4, "binding_energy_eV": {"r²SCAN": 290.84, "HSE06": 290.89, "PBEsol": 290.8}, "shifts": [{"from": "free Sn(NMe2)4's C bonded to 3 H and N", "eV": {"r²SCAN": -0.13, "HSE06": -0.09, "PBEsol": -0.15}, "initial-state_part_in_r²SCAN_eV": 0.6, "final-state_part_in_r²SCAN_eV": -0.73}], "in_r²SCAN": {"bader_charge_without_and_with_the_hole_e": [0.47, -0.74], "species'_gain_of_bader_electrons_with_the_hole": 0.14, "range_of_the_like_atoms'_initial-state_shifts_from_this_one_eV": [-0.2, 0.14], "correction_for_the_hole's_images_already_included_eV": 3.07}}, {"line": "N 1s", "atom": "N5", "which_is": "N in C4H13N2OSn, bonded to 2 C and Sn", "atoms_like_it_with_itself": 1, "bond_lengths_ang": {"C": [1.45, 1.45], "Sn": [2.04]}, "height_over_the_clean_face's_outermost_heavy_atom_ang": 2.8, "binding_energy_eV": {"r²SCAN": 403.25, "HSE06": 403.33, "PBEsol": 403.38}, "shifts": [{"from": "free Sn(NMe2)4's N bonded to 2 C and Sn", "eV": {"r²SCAN": -0.13, "HSE06": -0.11, "PBEsol": -0.16}, "initial-state_part_in_r²SCAN_eV": 0.69, "final-state_part_in_r²SCAN_eV": -0.82}], "in_r²SCAN": {"bader_charge_without_and_with_the_hole_e": [-1.28, -1.19], "species'_gain_of_bader_electrons_with_the_hole": 0.2, "correction_for_the_hole's_images_already_included_eV": 2.98}}, {"line": "Hf 4f7/2", "atom": "Hf6", "which_is": "surface Hf bonded to 6 O, and to N of the species", "atoms_like_it_with_itself": 1, "bond_lengths_ang": {"O": [2.06, 2.1, 2.11, 2.11, 2.19, 2.28], "species N": [2.49]}, "height_over_the_clean_face's_outermost_heavy_atom_ang": -1.8, "binding_energy_eV": {"r²SCAN": 21.41, "HSE06": 21.43, "PBEsol": 21.04}, "shifts": [{"from": "the substrate's own line", "eV": {"r²SCAN": 0.09, "HSE06": 0.13, "PBEsol": 0.07}, "initial-state_part_in_r²SCAN_eV": 0.08, "final-state_part_in_r²SCAN_eV": 0.01}], "in_r²SCAN": {"bader_charge_without_and_with_the_hole_e": [2.65, 2.76], "correction_for_the_hole's_images_already_included_eV": 2.44}}, {"line": "O 1s", "atom": "O7", "which_is": "surface O bonded to 3 Hf, and to Sn of the species", "atoms_like_it_with_itself": 1, "bond_lengths_ang": {"Hf": [2.19, 2.24, 2.28], "species Sn": [2.17]}, "height_over_the_clean_face's_outermost_heavy_atom_ang": -1.3, "binding_energy_eV": {"r²SCAN": 535.13, "HSE06": 535.14, "PBEsol": 535.25}, "shifts": [{"from": "the substrate's own line", "eV": {"r²SCAN": -0.07, "HSE06": -0.05, "PBEsol": -0.1}, "initial-state_part_in_r²SCAN_eV": -0.11, "final-state_part_in_r²SCAN_eV": 0.04}], "in_r²SCAN": {"bader_charge_without_and_with_the_hole_e": [-1.35, -0.83], "correction_for_the_hole's_images_already_included_eV": 2.49}}, {"line": "Hf 4f7/2", "atom": "Hf8", "which_is": "surface Hf bonded to 6 O, and to O of the species", "atoms_like_it_with_itself": 1, "bond_lengths_ang": {"O": [2.02, 2.08, 2.14, 2.17, 2.22, 2.24], "species O": [2.18]}, "height_over_the_clean_face's_outermost_heavy_atom_ang": -1.6, "binding_energy_eV": {"r²SCAN": 21.52, "HSE06": 21.52, "PBEsol": 21.14}, "shifts": [{"from": "the substrate's own line", "eV": {"r²SCAN": 0.19, "HSE06": 0.21, "PBEsol": 0.17}, "initial-state_part_in_r²SCAN_eV": 0.06, "final-state_part_in_r²SCAN_eV": 0.13}], "in_r²SCAN": {"bader_charge_without_and_with_the_hole_e": [2.68, 2.83], "correction_for_the_hole's_images_already_included_eV": 2.43}}, {"line": "O 1s", "atom": "O9", "which_is": "surface O bonded to Hf, and to Sn of the species", "atoms_like_it_with_itself": 1, "bond_lengths_ang": {"Hf": [2.04], "species Sn": [1.96]}, "hydrogen_bonds": ["accepted from O, 1.79 Å from the H"], "height_over_the_clean_face's_outermost_heavy_atom_ang": 0.0, "binding_energy_eV": {"r²SCAN": 534.92, "HSE06": 534.91, "PBEsol": 535.05}, "shifts": [{"from": "the substrate's own line", "eV": {"r²SCAN": -0.29, "HSE06": -0.28, "PBEsol": -0.3}, "initial-state_part_in_r²SCAN_eV": -0.34, "final-state_part_in_r²SCAN_eV": 0.05}], "in_r²SCAN": {"bader_charge_without_and_with_the_hole_e": [-1.27, -0.77], "correction_for_the_hole's_images_already_included_eV": 2.59}}], "agreement_of_the_functionals": {"shifts_whose_sign_they_agree_on": 5, "shifts_whose_sign_they_disagree_on": 0, "other_shifts_within_0.1_eV_of_zero_in_one_or_more": 5, "their_mean_span": "0.07 eV, or 12% of the shifts' mean size"}, "clean_face's_top_atoms'_binding_energies_in_r²SCAN_eV": ["O bonded to H and Hf, 0.0 Å deep: 535.96", "Hf bonded to 7 O, 1.9 Å deep: 21.28", "Hf bonded to 7 O, 2.2 Å deep: 21.59", "O bonded to H and 2 Hf, 0.6 Å deep: 536.22", "O bonded to 3 Hf, 1.3 Å deep: 534.75", "O bonded to 3 Hf, 1.2 Å deep: 535.15", "Hf bonded to 6 O, 1.9 Å deep: 21.52", "O bonded to 4 Hf, 2.8 Å deep: 535.51", "O bonded to 3 Hf, 2.0 Å deep: 534.75", "O bonded to 3 Hf, 1.7 Å deep: 535.11", "O bonded to 3 Hf, 3.2 Å deep: 535.19"], "structure": {"about": "In Å, with z along the outward normal. The atoms with lines are numbered, and the rest of the species and the slab's nearest atoms follow.", "cell_ang": [[11.87, 0.0, 0.0], [-4.945, 11.033, 0.0], [0.0, 0.0, 26.0]], "atoms": ["Sn1 0.00 0.00 0.00", "O2 0.83 1.87 -0.32", "N3 1.15 -1.78 -0.14", "C4 -1.55 -0.26 2.54", "N5 -0.42 0.43 1.95", "Hf6 1.00 -2.02 -2.61", "O7 0.56 0.06 -2.10", "Hf8 1.49 2.07 -2.39", "O9 -1.77 -0.09 -0.84", "C 0.64 0.68 2.89", "H 1.03 -0.23 3.37", "H 1.48 1.19 2.41", "H 0.28 1.33 3.70", "H -1.27 -1.22 3.01", "H -2.32 -0.46 1.79", "H -2.00 0.36 3.33", "C 2.47 -1.39 0.42", "C 0.60 -2.86 0.70", "H 2.87 -0.53 -0.10", "H 3.16 -2.23 0.30", "H 2.39 -1.16 1.49", "H -0.41 -3.11 0.39", "H 0.60 -2.58 1.76", "H 1.24 -3.75 0.60", "H 0.44 2.61 0.16", "H -2.58 -1.67 -1.08", "O 2.74 3.61 -2.78", "Hf -1.57 0.46 -2.79", "O 1.04 -2.20 -4.66", "O 2.46 1.03 -3.92", "O 2.10 -3.80 -2.74", "O 3.03 -1.41 -2.54", "O -0.27 -3.58 -1.99", "O -0.29 2.05 -3.58", "O 3.27 1.23 -1.48", "O 3.87 -3.95 -0.84", "O 0.41 3.97 -1.99", "O -1.07 -1.51 -3.42", "H 4.72 -4.03 -0.39", "H 3.76 1.96 -1.03", "O -3.53 -0.09 -2.85", "O -3.09 -2.43 -1.45", "H 3.05 -5.40 -1.07", "O -2.62 2.30 -2.57", "Hf 4.21 0.20 -3.06", "Hf 4.09 -3.24 -2.77", "Hf 0.83 -5.41 -2.51", "Hf 1.65 5.45 -2.76", "Hf -2.04 -3.49 -3.05"]}, "run_times": ["the ground state of a slab in VASP, in PBEsol and then r²SCAN and then HSE06, with its answer to a field (146 atoms): 2,862 s on 16 vCPUs (Intel Xeon).", "a core hole of a slab in VASP, in PBEsol and then r²SCAN and then HSE06, 9 runs (146 atoms): 1,944 to 3,919 s each on 16 vCPUs (AMD EPYC)."]}